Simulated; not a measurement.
{"formula": "Y2MoO6", "space_group": "C2/c", "property": "phonon spectrum", "method": {"name": "harmonic phonons by finite displacements in r²SCAN", "program": "The DFT code for the forces and phonopy 4.13 for the interpolation, with our own scripts for the force constants and sums", "known_error": "In our tests of r²SCAN on insulators without moments, the highest optical frequency at Γ, without any longitudinal shift, was typically 1.3% from the measured one (91 crystals) and the entropy at 298 K 1.2% (62), with nine in ten within about 6 and 4%, but one soft polar mode was 30% too low."}, "notes": ["The force constants are from frozen waves at 6 distinct wavevectors, on a superlattice that is at least 10 Å across.", "The LO–TO splitting is from Born charges and ε∞ found by perturbation theory with r²SCAN.", "The optical frequencies at Γ are without the shift of the longitudinal modes.", "The sums over the modes are given whether or not the crystal survives to each temperature, and leave out anharmonicity and thermal expansion.", "An instability between the calculated wavevectors could be missed, as could a weak one to a uniform strain.", "The Debye temperature is that of a Debye spectrum with the same mean frequency, and can lie far from the usual one, which rests on the sound waves.", "The dispersion's lines are in the reciprocal axes of the conventional cell, and run from Γ up to the wave that doubles the primitive cell. A point with * is interpolated, which is least sure for the lowest branches, and can make a real mode imaginary. At ζ = 0 the longitudinal modes have their shift for that direction. Only the lowest and the highest modes are listed, and … stands for the rest.", "Wavevectors q are in the reciprocal axes of the conventional cell.", "The remaining notes are on the crystal's structure and ground state.", "The gap in r²SCAN is typically 20 to 30% too narrow, by our tests."], "values": {"has_imaginary_modes": false, "highest_frequency_cm-1": 886, "optical_frequencies_at_gamma_cm-1": [93, 94, 97, 106, 111, 114, 115, 117, 120, 124, 124, 142, 144, 146, 151, 154, 155, 157, 158, 160, 169, 170, 172, 172, 178, 183, 183, 186, 196, 202, 203, 206, 212, 212, 218, 232, 233, 244, 244, 246, 249, 257, 258, 260, 269, 271, 272, 281, 286, 288, 289, 306, 318, 322, 334, 336, 337, 347, 351, 371, 371, 374, 377, 380, 380, 393, 397, 400, 402, 403, 416, 440, 440, 445, 453, 454, 454, 478, 491, 495, 502, 516, 521, 524, 532, 572, 594, 599, 621, 704, 714, 721, 728, 739, 741, 753, 768, 780, 791, 798, 843, 849, 859, 867, 874], "highest_longitudinal_frequency_at_gamma_cm-1": 880, "frequencies_at_zone_boundary_cm-1": {"q = (1/2, 1/2, 0)": [52, 54, 65, 66, 98, 100, 103, 105, 108, 116, 122, 126, 126, 134, 137, 139, 142, 150, 151, 153, 154, 161, 164, 166, 170, 173, 178, 182, 183, 186, 191, 194, 196, 204, 214, 215, 220, 226, 228, 228, 238, 244, 249, 250, 256, 256, 265, 269, 273, 278, 286, 294, 297, 299, 304, 315, 323, 330, 331, 341, 349, 353, 363, 365, 370, 379, 381, 389, 395, 403, 404, 414, 418, 420, 437, 438, 439, 451, 457, 459, 493, 495, 498, 500, 517, 519, 554, 558, 566, 595, 604, 618, 711, 721, 728, 730, 740, 743, 768, 771, 780, 785, 828, 848, 849, 864, 874, 880], "q = (1, 0, 0)": [56, 61, 62, 67, 71, 94, 96, 100, 113, 119, 127, 136, 137, 138, 138, 143, 143, 143, 152, 152, 156, 160, 161, 169, 170, 181, 183, 184, 186, 187, 189, 189, 201, 206, 206, 208, 219, 221, 227, 236, 238, 242, 245, 246, 248, 259, 264, 267, 267, 270, 283, 296, 308, 309, 310, 320, 322, 322, 330, 339, 350, 360, 370, 371, 371, 378, 381, 395, 397, 397, 401, 401, 409, 416, 422, 438, 442, 454, 455, 467, 493, 493, 496, 499, 518, 521, 560, 565, 568, 593, 606, 614, 706, 719, 726, 733, 736, 748, 755, 770, 796, 796, 827, 849, 861, 862, 865, 886], "q = (1, 0, 1/2)": [79, 79, 95, 95, 109, 109, 111, 111, 119, 119, 128, 128, 134, 134, 141, 141, 142, 142, 153, 153, 159, 159, 169, 169, 173, 173, 192, 192, 194, 194, 198, 198, 204, 204, 215, 215, 223, 223, 235, 235, 238, 238, 250, 250, 259, 259, 266, 266, 292, 292, 299, 299, 313, 313, 322, 322, 332, 332, 340, 340, 349, 349, 375, 375, 385, 385, 393, 393, 400, 400, 404, 404, 423, 423, 430, 430, 434, 434, 458, 458, 495, 495, 506, 506, 515, 515, 525, 525, 560, 560, 598, 598, 700, 700, 748, 748, 756, 756, 759, 759, 798, 798, 831, 831, 856, 856, 862, 862], "q = (1/2, 1/2, 1/2)": [84, 91, 96, 105, 107, 109, 112, 114, 119, 120, 126, 127, 131, 136, 138, 139, 144, 144, 146, 150, 159, 162, 164, 171, 176, 177, 180, 184, 187, 198, 198, 205, 208, 211, 220, 220, 221, 225, 229, 230, 231, 238, 241, 254, 256, 262, 268, 275, 285, 300, 301, 304, 311, 316, 325, 326, 331, 336, 340, 344, 347, 350, 367, 368, 369, 383, 388, 392, 399, 405, 412, 416, 419, 420, 423, 435, 438, 443, 457, 464, 495, 497, 505, 509, 513, 514, 525, 527, 552, 564, 589, 605, 701, 703, 741, 746, 749, 755, 758, 762, 796, 806, 820, 834, 856, 857, 862, 864], "q = (0, 0, 1/2)": [87, 87, 103, 103, 108, 108, 113, 113, 124, 124, 131, 131, 133, 133, 137, 137, 142, 142, 148, 148, 156, 156, 164, 164, 170, 170, 189, 189, 195, 195, 199, 199, 213, 213, 219, 219, 223, 223, 228, 228, 232, 232, 250, 250, 260, 260, 272, 272, 278, 278, 308, 308, 311, 311, 330, 330, 337, 337, 342, 342, 350, 350, 372, 372, 384, 384, 396, 396, 404, 404, 408, 408, 417, 417, 424, 424, 441, 441, 458, 458, 495, 495, 508, 508, 514, 514, 530, 530, 556, 556, 593, 593, 701, 701, 745, 745, 750, 750, 759, 759, 803, 803, 828, 828, 856, 856, 864, 864]}, "dispersion_cm-1": {"(ζ, 0, 0)": {"ζ = 0": [0, 0, 0, 94, 96, 97, 106, 111, 114, 115, 117, 120, 124, 124, 142, 144, 146, "…", 843, 859, 867, 874, 879], "ζ = 1/2*": [32, 34, 67, 73, 86, 94, 100, 103, 104, 116, 120, 130, 131, 133, 138, "…", 847, 860, 866, 867, 884], "ζ = 1": [56, 61, 62, 67, 71, 94, 96, 100, 113, 119, 127, 136, 137, 138, 138, "…", 849, 861, 862, 865, 886]}, "(0, ζ, 0)": {"ζ = 0": [0, 0, 0, 93, 94, 97, 106, 111, 114, 115, 117, 120, 124, 125, 142, 144, 146, "…", 843, 849, 867, 874, 880], "ζ = 1/2*": [36, 49, 78, 82, 84, 90, 92, 110, 120, 122, 126, 129, 132, 134, 135, "…", 848, 849, 866, 868, 883], "ζ = 1": [56, 61, 62, 67, 71, 94, 96, 100, 113, 119, 127, 136, 137, 138, 138, "…", 849, 861, 862, 865, 886]}, "(0, 0, ζ)": {"ζ = 0": [0, 0, 0, 94, 94, 97, 106, 111, 115, 115, 117, 122, 124, 124, 142, 144, 146, 151, 155, "…", 843, 850, 859, 867, 874], "ζ = 1/4*": [50, 53, 89, 101, 107, 109, 109, 113, 115, 120, 121, 125, 130, 133, 134, "…", 838, 852, 858, 866, 868], "ζ = 1/2": [87, 87, 103, 103, 108, 108, 113, 113, 124, 124, 131, 131, 133, 133, 137, 137, 142, 142, 148, 148, 156, 156, 164, 164, 170, 170, 189, 189, 195, 195, "…", 759, 759, 803, 803, 828, 828, 856, 856, 864, 864]}}, "density_of_states": {"bin_width_cm-1": 50, "percent_of_modes": [0, 4, 13, 12, 11, 8, 8, 8, 8, 5, 5, 3, 1, 0, 5, 4, 3, 4]}, "mean_frequency_cm-1": 363, "mean_frequency_by_element_cm-1": {"Y": 182, "Mo": 285, "O": 436}, "debye_temperature_of_the_mean_frequency_K": 695, "widest_gap_cm-1": 78, "branch_groups": [{"branches": 92, "range_cm-1": [0, 621], "kinetic_energy_percent": {"O": 63, "Y": 26, "Mo": 11}}, {"branches": 16, "range_cm-1": [699, 886], "kinetic_energy_percent": {"O": 86, "Mo": 13}}], "zero_point_energy_meV_per_atom": 67.4, "vibrational_free_energy_meV_per_atom": {"50 K": 67, "100 K": 66, "200 K": 57, "298 K": 40, "600 K": -46, "1000 K": -216}, "vibrational_entropy_J_per_K_mol_atoms": {"50 K": 1.1, "100 K": 4.6, "200 K": 12.7, "298 K": 19.5, "600 K": 34.4, "1000 K": 46.5}, "isochoric_heat_capacity_J_per_K_mol_atoms": {"50 K": 2.7, "100 K": 8.1, "200 K": 15.3, "298 K": 19.0, "600 K": 23.0, "1000 K": 24.2}, "isochoric_specific_heat_at_298_K_J_per_g_K": 0.462, "mean_on_site_force_constant_N_per_m": {"Y": 214, "Mo": 791, "O": 221}, "rms_displacement_along_one_axis_at_298_K_Å": {"Y": 0.07, "Mo": 0.066, "O": 0.086}, "rms_displacement_along_one_axis_at_0_K_Å": {"Y": 0.036, "Mo": 0.033, "O": 0.057}, "rms_displacement_by_axis_at_298_K_Å": {"Y": {"a": 0.071, "b": 0.071, "c": 0.068}, "Mo": {"a": 0.066, "b": 0.07, "c": 0.065}, "O": {"a": 0.086, "b": 0.087, "c": 0.087}}}, "structure": {"cell": {"a": 16.382, "b": 11.033, "c": 5.353, "beta": 108.42}, "sites": [["Y", "4e", 0, 0.1076, 0.25], ["Y", "4e", 0, 0.6359, 0.25], ["Y", "8f", 0.1679, 0.1162, 0.8788], ["Mo", "8f", 0.1544, 0.3594, 0.4398], ["O", "8f", 0.0722, 0.2356, 0.5835], ["O", "8f", 0.08, 0.4683, 0.4872], ["O", "8f", 0.0917, 0.0187, 0.0784], ["O", "8f", 0.1061, 0.2799, 0.1339], ["O", "8f", 0.2279, 0.2963, 0.7411], ["O", "8f", 0.2354, 0.448, 0.3642]], "relaxed_in": "r²SCAN", "starting_structure": "a measured one from the Crystallography Open Database"}, "ground_state": {"method": "r²SCAN", "program": "dft", "energy_above_hull_meV_per_atom": 0, "magnetic_order": "none"}, "notes_on_the_results": {"notes": ["The zone's boundary is listed only where a wave doubles the cell. The softest mode there has 37% of its kinetic energy on Mo, 33% on Y and 30% on O, and moves the atoms mostly along c. O moves furthest."]}, "run_times": {"this_property": ["r²SCAN single point, 247 runs: from 22 s (36 atoms, 64 k-points) to 1.7 min (72 atoms, 32 k-points) on 16 vCPUs (AMD EPYC), summing to 3.9 h.", "r²SCAN DFPT permittivity and Born charges with their ground state (36 atoms, 36 k-points, further k-points of its own for the field's response): 46 s on 16 vCPUs (AMD EPYC).", "phonopy, phonon spectrum and thermal properties from given force constants (36 atoms): 13 s on 4 vCPUs (AMD EPYC).", "phonopy, phonon density of states from given force constants (36 atoms): 6 s on 4 vCPUs (AMD EPYC).", "phonopy, phonon dispersion from given force constants (36 atoms): 2 s on 4 vCPUs (AMD EPYC).", "Together these used 63 vCPU-hours."]}}